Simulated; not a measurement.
{"formula": "Ba2LaSbO6", "space_group": "R-3", "property": "electronic permittivity and Born charges", "method": {"name": "HSE06 perturbation theory, with the ions held, on the structure from r²SCAN", "program": "dft", "known_error": "In our tests of HSE06 on 19 crystals without moments, the electronic permittivity was typically 2% from the measured one, and at worst 35% too low."}, "notes": ["The indices and the reflectance, at normal incidence, hold well below the gap and above the vibrations, and the polarisability is by Clausius and Mossotti's relation. A single permittivity is a mean over directions, and the single index and the reflectance follow from the mean electronic permittivity. The principal indices are listed lowest first, and the birefringence is their spread.", "Tensors have x along a and y in the plane of a and b, and a Born tensor is that of the atom at its site's listed position, with a row for each direction of the field.", "The structure's stability wasn't tested in HSE06.", "The values leave out spin–orbit coupling.", "The remaining notes are on the crystal's structure and ground state.", "The gap in r²SCAN is typically 20 to 30% too narrow, by our tests."], "values": {"electronic_permittivity": 3.84, "refractive_index": 1.96, "principal_refractive_indices": [1.946, 1.964, 1.964], "birefringence": 0.018, "reflectance_below_the_gap": 0.105, "electronic_polarisability_Å3_per_formula_unit": 18.7, "electronic_permittivity_tensor": [[3.86, 0, 0], [0, 3.86, 0], [0, 0, 3.79]], "born_charges_e": [{"site": "Ba", "mean": 2.69, "tensor": [[2.74, 0, 0], [0, 2.74, 0], [0, 0, 2.6]]}, {"site": "La", "mean": 4.36, "tensor": [[4.45, -0.17, 0], [0.17, 4.45, 0], [0, 0, 4.2]]}, {"site": "Sb", "mean": 5.05, "tensor": [[5.03, 0.12, 0], [-0.12, 5.03, 0], [0, 0, 5.1]]}, {"site": "O", "mean": -2.47, "tensor": [[-2.7, -0.42, 0.6], [-0.44, -2.28, 0.39], [0.64, 0.37, -2.42]]}]}, "structure": {"cell": {"a": 6.14, "c": 14.85}, "sites": [["Ba", "6c", 0, 0, 0.2519], ["La", "3a", 0, 0, 0], ["Sb", "3b", 0, 0, 0.5], ["O", "18f", 0.031, 0.4664, 0.2441]], "relaxed_in": "r²SCAN", "starting_structure": "a calculated one from the Materials Project"}, "ground_state": {"method": "r²SCAN", "program": "dft", "energy_above_hull_meV_per_atom": 0, "magnetic_order": "none"}, "run_times": {"this_property": ["HSE06 single point (10 atoms, 16 k-points): 12 s on 16 vCPUs (AMD EPYC).", "HSE06 DFPT permittivity and Born charges with their ground state, 2 runs (10 atoms): 4.5 min (4×4×4 k-mesh) and 4.9 min (16 k-points) on 16 vCPUs.", "Together these used 2.5 vCPU-hours."]}}